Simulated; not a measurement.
{"series": "Ions by the loss of Cl from IrF₃₋ₙClₙ, in the gas", "what_changes": "the number of F ligands that Cl replaces, n", "about": "These values are gathered from the members' own records, and the series may have further members that aren't given here. A pair of members is compared in the methods that have both. The methods disagree on it if two put it in opposite orders, each by more than any stated margin, and it's otherwise too close to tell if one is within that margin. Signs are counted likewise. A percentage is null where the mean size is within the margin. Agreement between methods doesn't show that they're right.", "quantities": [{"quantity": "the threshold at 0 K of dissociative attachment, with the electron on what is lost, in eV", "methods_and_checks": ["A threshold is the least energy that an electron has to bring for the parts at rest, with no barrier or resonance calculated, and a negative one means that the step gives out energy. Single points in PySCF, in a triple-zeta basis with diffuse functions (quadruple zeta for CCSD(T)), on ωB97X-D3(BJ) structures, with a shared spin–orbit shift and, unless the value is vertical, zero-point energy. A member may never have been made. Each ion has the lowest form that any start reached. Other isomers weren't searched for, and may lie lower. Thresholds of attachment aren't checked against measurements."], "members": [{"member": "e⁻ + IrF2Cl → IrF2 + Cl⁻", "ωB97M-V": -1.19, "PBE0-D3(BJ)": -0.91, "r²SCAN-D4": -0.53, "B2GP-PLYP-D3(BJ)": -1.0, "CCSD(T)": -1.03}, {"member": "e⁻ + IrFCl2 → IrFCl + Cl⁻", "ωB97M-V": -1.17, "PBE0-D3(BJ)": -0.89, "r²SCAN-D4": -0.8, "B2GP-PLYP-D3(BJ)": -1.01, "CCSD(T)": -1.09}, {"member": "e⁻ + IrCl3 → IrCl2 + Cl⁻", "ωB97M-V": -1.25, "PBE0-D3(BJ)": -0.95, "r²SCAN-D4": -0.84, "B2GP-PLYP-D3(BJ)": -1.02, "CCSD(T)": -1.13}], "agreement": {"margin": 0.05, "all methods": {"on_each_member's_sign": {"agree": 3, "disagree": 0}, "on_each_pair's_order": {"agree": 0, "disagree": 0, "too_close_to_tell": 3}}, "PBE0-D3(BJ) against ωB97M-V": {"on_each_member's_sign": {"agree": 3, "disagree": 0}, "on_each_pair's_order": {"agree": 1, "disagree": 0, "too_close_to_tell": 2}, "mean_difference": 0.287, "mean_absolute_difference_as_percent_of_the_mean_size": 23.8, "mean_absolute_difference_in_changes_between_members_as_percent_of_their_mean_size": 25.0}, "r²SCAN-D4 against ωB97M-V": {"on_each_member's_sign": {"agree": 3, "disagree": 0}, "on_each_pair's_order": {"agree": 1, "disagree": 0, "too_close_to_tell": 2}, "mean_difference": 0.48, "mean_absolute_difference_as_percent_of_the_mean_size": 39.9, "mean_absolute_difference_in_changes_between_members_as_percent_of_their_mean_size": 362.5}, "B2GP-PLYP-D3(BJ) against ωB97M-V": {"on_each_member's_sign": {"agree": 3, "disagree": 0}, "on_each_pair's_order": {"agree": 0, "disagree": 0, "too_close_to_tell": 3}, "mean_difference": 0.193, "mean_absolute_difference_as_percent_of_the_mean_size": 16.1, "mean_absolute_difference_in_changes_between_members_as_percent_of_their_mean_size": 87.5}, "CCSD(T) against ωB97M-V": {"on_each_member's_sign": {"agree": 3, "disagree": 0}, "on_each_pair's_order": {"agree": 1, "disagree": 0, "too_close_to_tell": 2}, "mean_difference": 0.12, "mean_absolute_difference_as_percent_of_the_mean_size": 10.0, "mean_absolute_difference_in_changes_between_members_as_percent_of_their_mean_size": 100.0}}}, {"quantity": "the threshold at 0 K of dissociative ionisation, in eV", "methods_and_checks": ["A threshold is the least energy that an electron has to bring for the parts at rest, with no barrier or resonance calculated, and a negative one means that the step gives out energy. Single points in PySCF, in a triple-zeta basis with diffuse functions (quadruple zeta for CCSD(T)), on ωB97X-D3(BJ) structures, with a shared spin–orbit shift and, unless the value is vertical, zero-point energy. A member may never have been made. Each ion has the lowest form that any start reached. Other isomers weren't searched for, and may lie lower. The check that follows covers only the members that are marked as within it. On 16 measured thresholds of dissociative ionisation (of halomethanes, three hydrides and three carbonyls), ωB97M-V is off by a mean of 0.25 eV (2.1%), which passes the limit of 3% that was set beforehand, as do its trends."], "members": [{"member": "e⁻ + IrF2Cl → IrF2⁺ + Cl + 2 e⁻", "ωB97M-V": 13.1, "PBE0-D3(BJ)": 13.06, "r²SCAN-D4": 13.15, "B2GP-PLYP-D3(BJ)": 13.07, "CCSD(T)": 13.02}, {"member": "e⁻ + IrFCl2 → IrFCl⁺ + Cl + 2 e⁻", "ωB97M-V": 12.7, "PBE0-D3(BJ)": 12.64, "r²SCAN-D4": 12.74, "B2GP-PLYP-D3(BJ)": 12.66, "CCSD(T)": 12.63}, {"member": "e⁻ + IrCl3 → IrCl2⁺ + Cl + 2 e⁻", "ωB97M-V": 12.41, "PBE0-D3(BJ)": 12.34, "r²SCAN-D4": 12.45, "B2GP-PLYP-D3(BJ)": 12.38, "CCSD(T)": 12.37}], "agreement": {"margin": 0.05, "all methods": {"on_each_member's_sign": {"agree": 3, "disagree": 0}, "on_each_pair's_order": {"agree": 3, "disagree": 0}}, "PBE0-D3(BJ) against ωB97M-V": {"on_each_member's_sign": {"agree": 3, "disagree": 0}, "on_each_pair's_order": {"agree": 3, "disagree": 0}, "mean_difference": -0.0567, "mean_absolute_difference_as_percent_of_the_mean_size": 0.4, "mean_absolute_difference_in_changes_between_members_as_percent_of_their_mean_size": 4.3}, "r²SCAN-D4 against ωB97M-V": {"on_each_member's_sign": {"agree": 3, "disagree": 0}, "on_each_pair's_order": {"agree": 3, "disagree": 0}, "mean_difference": 0.0433, "mean_absolute_difference_as_percent_of_the_mean_size": 0.3, "mean_absolute_difference_in_changes_between_members_as_percent_of_their_mean_size": 1.4}, "B2GP-PLYP-D3(BJ) against ωB97M-V": {"on_each_member's_sign": {"agree": 3, "disagree": 0}, "on_each_pair's_order": {"agree": 3, "disagree": 0}, "mean_difference": -0.0333, "mean_absolute_difference_as_percent_of_the_mean_size": 0.3, "mean_absolute_difference_in_changes_between_members_as_percent_of_their_mean_size": 1.4}, "CCSD(T) against ωB97M-V": {"on_each_member's_sign": {"agree": 3, "disagree": 0}, "on_each_pair's_order": {"agree": 3, "disagree": 0}, "mean_difference": -0.0633, "mean_absolute_difference_as_percent_of_the_mean_size": 0.5, "mean_absolute_difference_in_changes_between_members_as_percent_of_their_mean_size": 5.8}}}, {"quantity": "the threshold at 0 K of dissociative attachment, with the electron on what remains, in eV", "methods_and_checks": ["A threshold is the least energy that an electron has to bring for the parts at rest, with no barrier or resonance calculated, and a negative one means that the step gives out energy. Single points in PySCF, in a triple-zeta basis with diffuse functions (quadruple zeta for CCSD(T)), on ωB97X-D3(BJ) structures, with a shared spin–orbit shift and, unless the value is vertical, zero-point energy. A member may never have been made. Each ion has the lowest form that any start reached. Other isomers weren't searched for, and may lie lower. Thresholds of attachment aren't checked against measurements."], "members": [{"member": "e⁻ + IrF2Cl → IrF2⁻ + Cl", "ωB97M-V": -0.1, "PBE0-D3(BJ)": 0.06, "r²SCAN-D4": 0.24, "B2GP-PLYP-D3(BJ)": -0.22, "CCSD(T)": -0.29}, {"member": "e⁻ + IrFCl2 → IrFCl⁻ + Cl", "ωB97M-V": -0.35, "PBE0-D3(BJ)": -0.11, "r²SCAN-D4": 0.09, "B2GP-PLYP-D3(BJ)": -0.34, "CCSD(T)": -0.43}, {"member": "e⁻ + IrCl3 → IrCl2⁻ + Cl", "ωB97M-V": -0.7, "PBE0-D3(BJ)": -0.37, "r²SCAN-D4": -0.15, "B2GP-PLYP-D3(BJ)": -0.57, "CCSD(T)": -0.67}], "agreement": {"margin": 0.05, "all methods": {"on_each_member's_sign": {"agree": 1, "disagree": 2}, "on_each_pair's_order": {"agree": 3, "disagree": 0}}, "PBE0-D3(BJ) against ωB97M-V": {"on_each_member's_sign": {"agree": 2, "disagree": 1}, "on_each_pair's_order": {"agree": 3, "disagree": 0}, "mean_difference": 0.243, "mean_absolute_difference_as_percent_of_the_mean_size": 63.5, "mean_absolute_difference_in_changes_between_members_as_percent_of_their_mean_size": 28.3}, "r²SCAN-D4 against ωB97M-V": {"on_each_member's_sign": {"agree": 1, "disagree": 2}, "on_each_pair's_order": {"agree": 3, "disagree": 0}, "mean_difference": 0.443, "mean_absolute_difference_as_percent_of_the_mean_size": 115.7, "mean_absolute_difference_in_changes_between_members_as_percent_of_their_mean_size": 35.0}, "B2GP-PLYP-D3(BJ) against ωB97M-V": {"on_each_member's_sign": {"agree": 3, "disagree": 0}, "on_each_pair's_order": {"agree": 3, "disagree": 0}, "mean_difference": 0.00667, "mean_absolute_difference_as_percent_of_the_mean_size": 22.6, "mean_absolute_difference_in_changes_between_members_as_percent_of_their_mean_size": 41.7}, "CCSD(T) against ωB97M-V": {"on_each_member's_sign": {"agree": 3, "disagree": 0}, "on_each_pair's_order": {"agree": 3, "disagree": 0}, "mean_difference": -0.08, "mean_absolute_difference_as_percent_of_the_mean_size": 26.1, "mean_absolute_difference_in_changes_between_members_as_percent_of_their_mean_size": 36.7}}}]}